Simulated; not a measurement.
{"formula": "BaMoAsO6", "space_group": "P312", "property": "refractive index and optical absorption", "method": {"name": "r²SCAN+U by independent particles, moved to HSE06's gap, without excitons, local fields, phonons or spin–orbit coupling", "program": "dft", "known_error": "We have no test on magnets, and in our tests on 54 other crystals with direct gaps over 1.2 eV, it missed the refractive index measured below the gap by 3% on average."}, "notes": ["Those differ slightly, which adds to the error of any difference between the runs, and can by itself fail a check.", "In a magnet one shift for all transitions is crude, and those within an ion's own shell, which colour many such crystals, are missing.", "The onsets share the error of HSE06's gap. In our one test on a magnet of a 4d or 5d metal HSE06's gap was about 2 eV wider than the measured one, and in 44 magnetic insulators of 3d metals it missed by 0.7 eV on average.", "The remaining notes are on the crystal's structure and ground state.", "The gap in r²SCAN+U may be too narrow, but a U on Mo or W can also open a gap in a crystal that is really a metal.", "r²SCAN+U can choose the wrong magnetic order, or give one to a crystal that really has none.", "A U can give moments to a compound with one d electron that really has none, as it does the metal SrVO₃, and VO₂, whose ions really pair."], "caution": "Some of these results are doubtful; see the notes after them.", "structure": {"cell": {"a": 5.158, "c": 5.677}, "sites": [["Ba", "1a", 0, 0, 0], ["Mo", "1d", "1/3", "2/3", 0.5], ["As", "1f", "2/3", "1/3", 0.5], ["O", "6l", 0.4106, 0.0175, 0.3107]], "relaxed_in": "r²SCAN+U (U = 2.7 eV on Mo)", "starting_structure": "a calculated one from the Alexandria database"}, "values": {"refractive_index_at_long_wavelengths": 2.05, "electronic_permittivity": 4.21, "refractive_index_at_589_nm": 2.15, "refractive_index_at_589_nm_by_polarisation": {"across c": 2.2, "along c": 2.03}, "birefringence_at_long_wavelengths": 0.119, "birefringence_at_589_nm": 0.17, "abbe_number": null, "onset_of_direct_absorption_at_1_per_μm_eV": 2.41, "onset_above_band_gap_eV": 0.21, "onset_of_direct_absorption_at_10_per_μm_eV": 3.48, "direct_absorption_at_589_nm_per_μm": 0, "efficiency_of_an_ideal_solar_cell_0.5_μm_thick_by_direct_absorption_percent": 10.7}, "ground_state": {"method": "r²SCAN+U", "program": "dft", "energy_above_hull_meV_per_atom": 54, "magnetic_order": "antiferromagnetic"}, "notes_on_the_results": {"notes": ["Every transition is moved up by 0.31 eV, which makes the least direct gap 2.37 eV, as in HSE06. The band gap in HSE06 is 2.20 eV, and without phonons nothing is absorbed between the two.", "The transition across r²SCAN+U's least direct gap is weak: its Kane energy 2|p|²/m is 0.02 eV, as a mean over polarisations (0.03 across c and 0.00 along c). The first transition at that point whose mean Kane energy is 1 eV or more lies 2.98 eV higher.", "Some polarisation reaches 1 per μm at 2.37 eV, and at 3.91 eV all of them do, a spread of 1.54 eV. By axis, it is first reached at 2.39 eV across c and 3.91 eV along c. In between, the strongest absorption falls back to 0.21 per μm, at 3.74 eV.", "Up to 9 eV, the mean ε₂, smoothed by 0.1 eV, has peaks of 0.70 at 3.1 eV, 0.86 at 3.5 eV, 4.4 at 5.2 eV and 5.4 at 8.0 eV.", "The mean index rises by 0.1116 from 656 to 486 nm, for an Abbe number of 10.3, which doesn't count, since the crystal absorbs at or near those wavelengths.", "Sunlight (AM1.5G) offers 10.5 mA/cm² above the band gap of 2.20 eV, of which a film 500 nm thick on a mirror, with no reflection at its front, absorbs 6.2 by direct transitions. With only the radiative loss of a perfect absorber with that gap, a film's efficiency would be 10.7%.", "The order of its spins splits polarisations that the given structure makes alike, so the spread of the onsets is unsure, and the birefringence may owe something to that order.", "HSE06 can hold up moments and open a false gap in a compound of a 4d or 5d metal that is really a metal, as many ruthenates and molybdates are."]}, "run_times": {"this_property": ["HSE06 single point with band energies (18 atoms, 32 k-points, bands at 1 k-point, spin-polarised): 71 s on 16 vCPUs (AMD EPYC).", "PBEsol+U single point, 2 runs (18 atoms, 12 k-points, spin-polarised): 8 to 14 s each on 4 vCPUs (AMD EPYC).", "PBEsol+U search for the lowest filling of the orbitals (18 atoms, 12 k-points, spin-polarised, light settings): 44 s on 4 vCPUs (AMD EPYC).", "HSE06 single point with band energies (18 atoms, 32 k-points, bands at 1 k-point, spin-polarised): 3.4 min on 16 vCPUs (AMD EPYC).", "r²SCAN+U single point with independent-particle optics, 2 runs (18 atoms, 256 k-points, spin-polarised): 66 s (1 k-point for the optics, 47 empty bands) and 2.3 h (76 empty bands, k·p interpolation between the k-points) on 16 vCPUs (AMD EPYC).", "Together these used 38 vCPU-hours."]}}